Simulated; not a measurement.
{"formula": "K2MoBr6", "space_group": "I4/m", "property": "refractive index and optical absorption", "method": {"name": "r²SCAN+U+rVV10 by independent particles, moved to HSE06's gap, without excitons, local fields, phonons or spin–orbit coupling", "program": "dft", "known_error": "We have no test on magnets, and in our tests on 54 other crystals with direct gaps over 1.2 eV, it missed the refractive index measured below the gap by 3% on average."}, "notes": ["In a magnet one shift for all transitions is crude, and those within an ion's own shell, which colour many such crystals, are missing.", "The onsets share the error of HSE06's gap. In our one test on a magnet of a 4d or 5d metal HSE06's gap was about 2 eV wider than the measured one, and in 44 magnetic insulators of 3d metals it missed by 0.7 eV on average.", "The remaining notes are on the crystal's structure and ground state.", "r²SCAN+U+rVV10 can choose the wrong magnetic order, or give one to a crystal that really has none."], "caution": "Some of these results are doubtful; see the notes after them.", "structure": {"cell": {"a": 6.988, "c": 11.233}, "sites": [["K", "4d", 0, 0.5, 0.25], ["Mo", "2a", 0, 0, 0], ["Br", "4e", 0, 0, 0.2322], ["Br", "8h", 0.1918, 0.3079, 0]], "relaxed_in": "r²SCAN+U+rVV10 (U = 2.7 eV on Mo)", "starting_structure": "a calculated one, made by putting other elements into a structure from the Materials Project or the Crystallography Open Database and relaxing it with the learned potential PET-OMat"}, "values": {"refractive_index_at_long_wavelengths": 2.17, "electronic_permittivity": 4.73, "refractive_index_at_589_nm": 1.55, "refractive_index_at_589_nm_by_polarisation": {"across c": 1.33, "along c": 2.0}, "birefringence_at_long_wavelengths": 0.326, "birefringence_at_589_nm": 0.699, "abbe_number": null, "onset_of_direct_absorption_at_1_per_μm_eV": 1.53, "onset_above_band_gap_eV": 0.13, "onset_of_direct_absorption_at_10_per_μm_eV": 1.64, "direct_absorption_at_589_nm_per_μm": 9.6, "efficiency_of_an_ideal_solar_cell_0.5_μm_thick_by_direct_absorption_percent": 27.3}, "ground_state": {"method": "r²SCAN+U+rVV10", "program": "dft", "energy_above_hull_meV_per_atom": 0, "magnetic_order": "antiferromagnetic"}, "notes_on_the_results": {"notes": ["Every transition is moved up by 0.30 eV, which makes the least direct gap 1.40 eV, as in HSE06. That is also its band gap.", "The transition across r²SCAN+U+rVV10's least direct gap is forbidden or nearly so: its Kane energy 2|p|²/m is under 0.01 eV. The first transition at that point whose mean Kane energy is 1 eV or more lies 2.62 eV higher.", "Some polarisation reaches 1 per μm at 1.52 eV, and at 3.41 eV all of them do, a spread of 1.89 eV. By axis, it is first reached at 1.52 eV across c and 3.41 eV along c. In between, the strongest absorption falls back to 1.2 per μm, at 2.94 eV.", "Up to 8 eV, the mean ε₂, smoothed by 0.1 eV, has 6 peaks, of which the lowest in energy and the most prominent are 4.7 at 1.8 eV, 4.3 at 5.0 eV, 2.7 at 5.8 eV and 2.4 at 6.7 eV.", "Light of 589 nm lies above the direct gap, so the index there is the real part of a complex one, which we haven't tested and which can change fast with the wavelength. The mean index doesn't rise from 656 nm to 486, where it is 2.17 and 1.90, so it has no Abbe number.", "The mean indices, the absorption, its onsets and the efficiency are from n and k averaged over the three principal polarisations, whose permittivities are the eigenvalues of the complex tensor. The electronic permittivity is the mean of those eigenvalues in the static limit, and so needn't be the mean index squared. At 589 nm the three polarisations have indices of 1.31, 1.35 and 2.00, and coefficients 4πk/λ of 14, 14 and 0.56 per μm. The calculated state has less symmetry than the space group, so the principal polarisations aren't those that the space group singles out, and this spectrum is that of one domain. A figure across c is from ε averaged over that plane. The onsets that are given for single polarisations are for linear ones, which needn't be these. Where the polarisations differ much, a real film or powder can be far from their mean, depending on its grains' size and orientation.", "Sunlight (AM1.5G) offers 32.9 mA/cm² above the band gap of 1.40 eV, of which a film 500 nm thick on a mirror, with no reflection at its front, absorbs 27.0. With only the radiative loss of a perfect absorber with that gap, a film's efficiency would be 27.3%.", "The order of its spins splits polarisations that the given structure makes alike, so the spread of the onsets is unsure, and the birefringence may owe something to that order.", "The remaining notes are on the crystal's structure and ground state.", "The gap in r²SCAN+U+rVV10 may be too narrow, but a U on Mo or W can also open a gap in a crystal that is really a metal."]}, "run_times": {"this_property": ["HSE06 single point with band energies (18 atoms, 18 k-points, bands at 5 k-points, spin-polarised): 66 s on 16 vCPUs (Intel Xeon).", "HSE06 single point with band energies (18 atoms, 18 k-points, bands at 5 k-points, spin-polarised): 46 s on 32 vCPUs (Intel Xeon).", "PBEsol+U single point, 2 runs (18 atoms, 8 k-points, spin-polarised): 7 s each on 4 vCPUs (AMD EPYC).", "PBEsol+U search for the lowest filling of the orbitals (18 atoms, 8 k-points, spin-polarised, light settings): 45 s on 4 vCPUs (AMD EPYC).", "r²SCAN+U+rVV10 single point with independent-particle optics (18 atoms, 72 k-points, 36-point k-mesh for the optics, 180 bands, k·p interpolation between the k-points, spin-polarised): 53 s on 16 vCPUs (AMD EPYC).", "r²SCAN+U+rVV10 single point with independent-particle optics (18 atoms, 72 k-points, 1 k-point for the optics, 39 empty bands, spin-polarised): 39 s on 16 vCPUs (AMD EPYC).", "Together these used 71 vCPU-minutes."]}}